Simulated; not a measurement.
{"compound": "Cr(C5H5)(allyl)(CO)2", "formula": "C10H10CrO2", "g_per_mol": 214.2, "ligands_with_charges_guessed_from_their_bond_lengths": {"C5H5": "c1cc[cH-]c1, bound by 5 C", "allyl": "C=C[CH2-], bound by 3 C", "CO": "[C-]#[O+], bound by 1 C"}, "crystal": "The start is a measured structure (at 193 K, Norman et al., 2005, doi:10.1021/om050415z; COD 4075999). Some of its sites were disordered, and only one of each was kept. As it's used here, it's in P2_1/c and is made of molecules, with 8 C10H10CrO2 in a primitive cell.", "method": "Plane-wave PAW DFT in VASP 6.6.1, at 520 eV, without spin–orbit coupling. rev-vdW-DF2 relaxed the crystal, with its cell and in its starting symmetry unless a mode at Γ proved clearly unstable, and the free molecule. r²SCAN-D4, r²SCAN+rVV10 and, in all but the dearest crystals, PBE0-D4 are single points on those structures. The compound is taken to stay this crystal and to evaporate whole: melting, other crystal forms, the loss of a ligand and decomposition weren't calculated, so a value doesn't show that it can be sublimed. Each molecule is in a cube that keeps it over 9 Å from its images, with a dipole correction. The crystal's k-mesh is 2×2×2 for its energies, in a primitive cell of 11.9×12.2×12.9 Å, and repeats over at least 10.5 Å for its relaxation. PBE0's exact exchange is cut off at 7 Å in both phases. No larger or smaller molecule was tried in the vapour. Every method shares rev-vdW-DF2's harmonic vibrations. The crystal has no thermal expansion or disorder, which overstates the entropy of sublimation and the pressure. The gas is ideal, with one conformer and any mirror image. Above its melting point the real pressure is the liquid's, which is lower. The vibrations come from finite differences, of 0.007 Å in the gas and 0.007 Å in the crystal, in a cell of 184 atoms at one k-point, with Phonopy and no dipole–dipole correction. Imaginary modes count as real, and none as under 8 cm⁻¹. By our own approximation, each group that can turn has a weak further spring, so that its entropy tends to a free rotor's and doesn't grow without limit.", "known_errors": ["In a check against measurements, rev-vdW-DF2 met our marks for enthalpies and temperatures, but missed our mark for changes between like compounds. They're mostly halides, carbonyls, cyclopentadienyls and β-diketonates, with no amide or alkoxide. Some vibrations, single points and gases' shapes were redone after its first scores.", "On 69 measured crystals the enthalpy's mean error was 13% in rev-vdW-DF2, 13% in r²SCAN-D4, 19% in r²SCAN+rVV10 and 11% in PBE0-D4, with biases of +8%, +3%, +17% and +3%. Part of that is the measurements', as two of one compound differ by 13% on average, in the 39 that have several. In rev-vdW-DF2 the change between 92 like pairs was off by 14 kJ/mol (81% of its mean size), with the right sign in 40 of the 53 changes of 10 kJ/mol or more.", "On 29, the kelvins at which a measured pressure is reached were off by 8%, 12%, 8% and 12%, in that order of methods, and the pressures by a mean 1.0, 1.6, 1.0 and 1.7 powers of ten. For the 16 metal-organics, hypothetical packings included, log10 of the calculated pressure over the measured one averaged +1.2, +1.9, +0.1 and +2.4, and 9 M(acac)3's entropies of sublimation were 12 to 20% too high, which r²SCAN+rVV10's high enthalpies offset.", "Hypothetical packings were off by 24% in 25 enthalpies and 15% in 6 temperatures, in rev-vdW-DF2. The worst temperature, ZrBr4's, was off by -44%.", "A second DFT program, our DFT code, repeated 44 early crystals' static energies on the same structures. It differed by a mean 1.5% in r²SCAN+rVV10, but was always lower in rev-vdW-DF2: by 4 to 7% for compounds with carbon, and by up to 18% for halides.", "In small crystals, 680 eV (six tested) or finer grids (five) moved the static energies by 0.6% at most. Another 3 Å on the least vacuum and the mesh's least repeat (eleven) moved them by up to 0.3%, or 2% in SbI3. A larger cell for the vibrations moved six crystals' entropies by up to 1.6%, and their lowest optical modes by up to 7%, but in 39 whose first cell had forces of over 0.04 eV/Å it moved the entropy by up to 6%, and in 17 of those a low mode by 10 to 58%. ", "For a random 30 early molecules of over 35 atoms, a longer search of the gas's shapes, from another seed, gained at most 0.6 kJ/mol (0.3% of the static energy). "], "spin": {"net_unpaired_electrons": "0", "about": "No other spin of the crystal's own molecule was calculated."}, "sublimation": [{"change": "Cr(C5H5)(allyl)(CO)2, crystal → Cr(C5H5)(allyl)(CO)2, gas", "static_energy_kJ_per_mol": {"rev-vdW-DF2": 94.6, "r²SCAN-D4": 86.4, "r²SCAN+rVV10": 98.3, "PBE0-D4": 82.3, "range": "16.0 kJ/mol, 18% of their mean size"}, "enthalpy_at_298_K_kJ_per_mol": {"rev-vdW-DF2": 88.7, "r²SCAN-D4": 80.5, "r²SCAN+rVV10": 92.5, "PBE0-D4": 76.4, "range": "16.1 kJ/mol, 19% of their mean size"}, "entropy_at_298_K_and_1_bar_J_per_mol_K": 196, "zero_point_change_kJ_per_mol": -3.8}], "vapour_pressure_over_the_crystal": {"°C": [25, 75, 125], "log10_Pa": {"r²SCAN-D4": [1.2, 3.2, 4.7], "r²SCAN+rVV10": [-0.9, 1.4, 3.1], "PBE0-D4": [3.8, 5.2]}, "K_at_which_it_is_133_Pa_(1_Torr)": {"rev-vdW-DF2": 353, "r²SCAN-D4": 320, "r²SCAN+rVV10": 368, "PBE0-D4": 304, "range": "64 K, 19% of their mean size"}}, "parts_of_the_first_static_energy_kJ_per_mol": {"parting_the_rigid_molecules_in_rev-vdW-DF2": 96.8, "their_relaxing_in_the_gas_in_rev-vdW-DF2": -2.2, "the_D4_term_of_r²SCAN-D4": 49.0, "the_D4_term_of_PBE0-D4": 82.0}, "in_rev-vdW-DF2": {"mean_bonds_Å": {"measured": {"Cr–C": 2.122}, "relaxed_crystal": {"Cr–C": 2.117}, "gas": {"Cr–C": 2.119}}, "crystal": {"density_g_per_cm3": 1.601, "short_contacts_between_molecules_Å": {"O···H": 2.29, "C···H": 2.57, "C···C": 3.21, "Cr···C": 4.37}, "lowest_optical_modes_at_Γ_cm-1": "14 20 24 24 28 30 33 34 38 40 42 43", "space_group": "P2_1/c", "hall_symbol": "-P 2ybc", "cell_Å_and_degrees": [11.949, 12.889, 12.222, 90.0, 109.177, 90.0], "fractional_sites": "Cr 0.9732 0.9783 0.7374; Cr 0.4980 0.6618 0.7525; O 0.8789 0.1044 0.8926; O 0.8271 0.1149 0.5464; O 0.3303 0.8102 0.8031; O 0.6830 0.8065 0.8970; C 0.9181 0.0567 0.8309; C 0.8861 0.0625 0.6231; C 0.0926 0.0607 0.6605; C 0.1231 0.0592 0.8675; C 0.1513 0.0189 0.7719; C 0.9350 0.8411 0.8254; C 0.0419 0.8211 0.8021; C 0.8430 0.8559 0.7168; C 0.0169 0.8234 0.6799; C 0.8941 0.8447 0.6269; C 0.3974 0.7497 0.7868; C 0.6104 0.7474 0.8422; C 0.3958 0.5737 0.8438; C 0.6114 0.5695 0.9021; C 0.5007 0.5230 0.8429; C 0.3840 0.6817 0.5720; C 0.4125 0.5746 0.5890; C 0.4924 0.7374 0.5926; C 0.5377 0.5638 0.6196; C 0.5875 0.6641 0.6218; H 0.1042 0.0224 0.5851; H 0.0741 0.1439 0.6510; H 0.1063 0.1423 0.8714; H 0.1580 0.0205 0.9514; H 0.2069 0.9502 0.7816; H 0.9248 0.8445 0.9107; H 0.1286 0.8078 0.8663; H 0.7505 0.8724 0.7054; H 0.0814 0.8126 0.6351; H 0.8472 0.8498 0.5343; H 0.3930 0.6126 0.9221; H 0.3103 0.5444 0.7882; H 0.6915 0.5355 0.8928; H 0.6237 0.6094 0.9843; H 0.4961 0.4560 0.7868; H 0.2958 0.7155 0.5482; H 0.3502 0.5113 0.5828; H 0.5007 0.8211 0.5876; H 0.5866 0.4911 0.6394; H 0.6811 0.6815 0.6413"}, "gas": {"Cr(C5H5)(allyl)(CO)2": {"search": "The learned potential OrbMol-v2 relaxed 24 shaken starts, with any groups turned, and no other isomer tried. DFT relaxed the shape that it has in the crystal's start, and the potential's lowest. They ended within 0.3 kJ/mol. One ring was then turned halfway to its next atom and it was relaxed again, which gained under 0.3 kJ/mol, if anything.", "ligand_atoms_at_bonding_distance": "Cr has 10 C", "dipole_D": 4.33, "symmetry_within_0.3_Å": {"symmetry_number": 1}, "lowest_modes_cm-1": "38 80 92 116 134 156 187 318 335 348 367 392", "structure_Å": "Cr -0.025 -0.021 -0.085; O -0.913 2.588 1.056; O -1.614 -1.107 2.194; C -0.587 1.561 0.587; C -1.013 -0.683 1.277; C -1.661 -1.263 -0.934; C -1.228 1.021 -1.637; C -1.081 -0.369 -1.864; C 2.008 0.811 -0.117; C 1.865 0.009 -1.279; C 1.839 -0.034 1.022; C 1.611 -1.329 -0.867; C 1.595 -1.361 0.552; H -1.458 -2.333 -1.023; H -2.628 -1.019 -0.487; H -2.169 1.401 -1.232; H -0.687 1.726 -2.273; H -0.426 -0.737 -2.656; H 2.210 1.879 -0.097; H 1.916 0.362 -2.307; H 1.886 0.277 2.063; H 1.434 -2.178 -1.525; H 1.429 -2.239 1.171"}}}, "run_times": ["r²SCAN single point on a molecule, to choose its spin, in VASP (23 atoms): 67 s on 16 vCPUs (AMD EPYC).", "rev-vdW-DF2 relaxation of a crystal and its cell in VASP (184 atoms): 5,381 s on 16 vCPUs (AMD EPYC).", "rev-vdW-DF2 force constants of a crystal by finite differences in VASP, 5 runs (184 atoms): 6,494 to 8,357 s each on 16 vCPUs (AMD EPYC, Intel Xeon).", "phonons and free energies from the force constants, in Phonopy (184 atoms): 7 s on 4 vCPUs (AMD EPYC).", "single points on a crystal, up to r²SCAN+rVV10, in VASP (184 atoms): 2,201 s on 16 vCPUs (AMD EPYC).", "single points on a crystal, up to PBE0, in VASP (184 atoms): 29,134 s on 32 vCPUs (AMD EPYC).", "rev-vdW-DF2 single point on a molecule in its crystal's shape, in VASP, 2 runs (23 atoms): 105 to 106 s each on 16 vCPUs (AMD EPYC).", "a search of a molecule's shapes, with the learned potential OrbMol-v2 (23 atoms): 59 s on 8 vCPUs (AMD EPYC).", "rev-vdW-DF2 relaxation of a molecule in VASP, 3 runs (23 atoms): 636 to 954 s each on 16 vCPUs (AMD EPYC, Intel Xeon).", "rev-vdW-DF2 force constants of a molecule by finite differences in VASP, 2 runs (23 atoms): 1,121 to 1,189 s each on 16 vCPUs (AMD EPYC).", "single points on a molecule, up to r²SCAN+rVV10, in VASP (23 atoms): 316 s on 16 vCPUs (Intel Xeon).", "single points on a molecule, up to PBE0, in VASP (23 atoms): 151 s on 16 vCPUs (AMD EPYC)."]}